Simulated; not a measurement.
{"formula": "WSi2", "space_group": "P6_222", "property": "vacancy", "of": {"defect": "Si vacancy", "charge": 0}, "method": {"name": "r²SCAN supercell, relaxed in a fixed cell", "program": "dft", "known_error": "In 25 pure metals the vacancy's energy was 0.3 eV from the measured one on average and up to 1.1 eV off, and five vacancies other than O's in compounds with a gap were 0.2 to 1.1 eV too low; no alloy or metallic compound was checked, and of magnetic compounds only two oxides, whose O vacancies were 0.3 and 0.9 eV too high."}, "notes": ["Only the neutral defect was calculated, though in a crystal with a gap a charged one may cost less.", "The values leave out spin–orbit coupling.", "The remaining notes are on the crystal's structure and ground state.", "A real form can lie above another if it is made at high pressure or temperature. DFT can also misrank two forms, as r²SCAN puts rutile above anatase, and hcp Co above bcc.", "In an intermetallic compound, boride, carbide or silicide of a transition metal, the gap in r²SCAN can be too wide as well as too narrow."], "structure": {"cell": {"a": 4.58, "c": 6.609}, "sites": [["W", "3c", 0.5, 0, 0], ["Si", "6i", 0.1636, 0.3272, 0]], "relaxed_in": "r²SCAN", "starting_structure": "a calculated one from the Materials Project"}, "values": {"formation_energy_with_its_atom_put_in_its_element_eV": null, "element_as": null, "change_of_net_moment_muB": null}, "ground_state": {"method": "r²SCAN", "program": "dft", "energy_above_hull_meV_per_atom": 72, "magnetic_order": "none"}, "notes_on_the_results": {"notes": ["Its energy isn't settled. The electrons or holes that it frees crowd the bands of so small a supercell, which can make its energy far too high. In a supercell of 72 atoms that repeats every 10.3 Å, the calculation gave −0.65 eV for the vacancy, against Si (space group Fd-3m). That is after 1.10 eV was taken off, by an estimate, for electrons or holes that crowd the bands. A lone vacancy's energy in this crystal may be very different, so nothing here counts as a value. A learned potential (PET-OMat) gave DFT its first guess.", "The remaining notes are on the crystal's structure and ground state.", "The crystal lies 72 meV per atom above another structure of this formula, a measured one (COD 1532195) in space group I4/mmm."]}, "run_times": {"this_property": ["The learned potential PET-OMat, relaxations of a supercell with a vacancy (71 atoms, 1 defect position): 22 s on 16 vCPUs (Intel Xeon).", "r²SCAN relaxation in a fixed cell, 2 runs (16 k-points, 4 steps): 45 s (71 atoms) and 45 s (72 atoms) on 16 vCPUs (AMD EPYC).", "r²SCAN single point, 4 runs (71 atoms): from 33 s (16 k-points) to 67 s (45 k-points) on 16 vCPUs (AMD EPYC), summing to 3.7 min.", "r²SCAN single point, 2 runs (9 atoms): 10 s (128 k-points) and 14 s (360 k-points) on 4 vCPUs (AMD EPYC).", "Together these used 91 vCPU-minutes.", "Its runs, timed or not, include those on the perfect crystal, but not any shared ones behind its element's energy."]}}